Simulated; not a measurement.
{"property": "XPS core-level shifts at a defect", "host": "zinc-blende ZnS", "formula": "ZnS", "space_group": "F-43m", "defect": "Na on a site of Zn next to a vacancy of Zn", "symbol": "Na_Zn–v_Zn(-1)", "charge": -1, "series": ["Core-level shifts of Na in zinc-blende ZnS", "Core-level shifts of the host's atoms around a guest on a site of Zn next to a vacancy of Zn in zinc-blende ZnS"], "method": "Every value is calculated by DFT, and not measured, in the plane-wave PAW program VASP 6.6.1. The cell has 216 sites, on a lattice from r²SCAN in our DFT code, with one mean-value k-point, a cutoff of 320 eV, a finer grid for the density than usual and the PAW files Na_pv, S_GW and Zn. The start is the lowest state of this charge in an earlier search of many sites, shapes and spins, in r²SCAN and HSE06. Its relaxation is in the meta-GGA r²SCAN, as a closed shell. That state's bonds, charges and core levels are used to choose at most three atoms, within 5.5 Å of the defect. On that structure, r²SCAN, the screened hybrid HSE06 and the GGA PBEsol give each one's binding energy as the difference of two total energies (ΔSCF), without and with a whole core hole. Its electron leaves the cell, the valence electrons relax, and the atoms and the other core electrons are held. The hole has no spin, and there is no spin–orbit coupling. Such an energy holds a constant of the PAW file, so only its shift is given, from a reference in the same supercell. Our own code aligns each cell with the perfect one by its far atoms' core levels, and takes out the potential of a charged defect's images, as Kumagai and Oba's point charges (Phys. Rev. B 89, 195205) in the crystal's calculated static permittivity. Bader charges are from critic2, with the smooth valence density summed in the whole density's basins, so they can differ from all-electron ones. The warm-ups start from neutral atoms' density, which in a charged cell draws a harmless warning from VASP's mixer (BRMIX).", "definitions": "A positive shift is to a higher binding energy. It's that between two peaks of one sample, with one Fermi level, in the limit of few defects. A defect that moves the Fermi level also moves all the peaks together, which isn't counted. A charged defect's own potential is counted, with no screening by free carriers or by a nearby defect of the other sign. The initial-state part is from the Kohn–Sham core level in the ground state, and the screening part is the rest, which is negative where the electrons screen the hole better than at the reference. The final state is the one that an SCF with a closed shell reached, and there are no satellites, widths or intensities. Few atoms lie beside a dilute defect, so a shift doesn't show that its peak could be seen. A small v is a vacancy.", "lab_check": "This method missed its lab check, whose mark was a mean miss of 25%. On 36 shifts of a host's atom with one or two known bonds changed, r²SCAN's mean miss was 0.63 eV, or 56% of the measured shifts' mean size (59% in HSE06 and 52% in PBEsol). Of the 34 that were measured at 0.3 eV or more, it gave 33 the right sign and 1 almost no shift, but it gave the smaller shift of Si–H in silicon the wrong sign. All are lines of O, C, Si, Ge or As, so no metal's line was checked, and none was measured at a lone defect in a bulk crystal. They are of the same bond at a surface, at an interface or in a film, where its strain, screening and charge differ. Our shift was too large in 13 of the 14 where our defect was charged (mostly O–H), and too small in 15 of the 22 where it was neutral. On 6 shifts between two forms of a guest, mostly in heavily doped or implanted samples, r²SCAN's mean miss was 2.55 eV (89%), with every sign right. Most of that miss is from two shifts in SiO₂ between forms of opposite charge, which it made about 2.5 times too large.", "known_error": "In our tests in r²SCAN, a cell about twice as large moved 35 shifts at 16 charged defects by a mean 0.02 eV (1.5% of their mean size) and at most 0.08, and 12 shifts at 6 neutral ones by a mean 0.04 eV (6%) and at most 0.15, at a deep defect in silicon. A cutoff of 600 eV with harder PAW files for the light elements moved 20 shifts by a mean 0.01 eV (0.7%). Like atoms' core levels in the perfect cells differ by up to 0.04 eV, and mostly by under 0.01, so a shift of under 0.1 eV means little. Searching 61 defects again, with three times the random moves, found a lower state at 7 of their 183 stable charges (4%).", "notes": ["In our tests on a few gas molecules, the frozen core of this PAW file for S made S 2p shifts about 6% larger than all-electron ΔSCF's in PySCF."], "lines": [{"line": "Na 1s", "atom": "Na1", "which": "the defect's own Na", "neighbours_in_r²SCAN": "5 S at 2.61 to 2.89 Å and 2 Zn at 2.97 Å", "Bader_charge_in_r²SCAN_e": 0.85, "against": "the line of Na_Zn(-1) in the same crystal", "shift_eV": {"r²SCAN": 0.89, "HSE06": 0.88, "PBEsol": 0.8}, "agreement_between_methods": "The three methods agree on the sign. They span 0.09 eV, or 11% of their mean size.", "parts_in_r²SCAN_eV": {"initial_state": 0.75, "screening": 0.14}, "alignment_and_images_included_in_r²SCAN_eV": -0.03, "reference_sites_in_r²SCAN": [{"neighbours": "4 S at 2.55 to 2.56 Å", "Bader_charge_e": 0.82}]}, {"line": "S 2p", "atom": "S3", "which": "the S whose bonds the defect changes most, or one of several such, which is on or near a site of its own, 2.0 Å from the nearest part of the defect", "neighbours_in_r²SCAN": "1 S at 2.11 Å, 2 Zn at 2.40 Å and 1 Na at 2.61 Å", "Bader_charge_in_r²SCAN_e": -0.55, "against": "the line of S in the perfect crystal", "shift_eV": {"r²SCAN": 0.46, "HSE06": 0.53, "PBEsol": 0.36}, "agreement_between_methods": "The three methods agree on the sign. They span 0.17 eV, or 38% of their mean size.", "parts_in_r²SCAN_eV": {"initial_state": 0.39, "screening": 0.07}, "alignment_and_images_included_in_r²SCAN_eV": -0.32, "reference_sites_in_r²SCAN": [{"neighbours": "4 Zn at 2.33 Å", "Bader_charge_e": -0.94}]}, {"line": "Zn 2p", "atom": "Zn10", "which": "the Zn whose bonds the defect changes most, or one of several such, which is on or near a site of its own, 3.0 Å from the nearest part of the defect", "neighbours_in_r²SCAN": "4 S at 2.30 to 2.41 Å and 1 Na at 2.97 Å", "Bader_charge_in_r²SCAN_e": 0.9, "against": "the line of Zn in the perfect crystal", "shift_eV": {"r²SCAN": -0.69, "HSE06": -0.7, "PBEsol": -0.64}, "agreement_between_methods": "The three methods agree on the sign. They span 0.06 eV, or 9% of their mean size.", "parts_in_r²SCAN_eV": {"initial_state": -0.65, "screening": -0.04}, "alignment_and_images_included_in_r²SCAN_eV": -0.31, "reference_sites_in_r²SCAN": [{"neighbours": "4 S at 2.33 Å", "Bader_charge_e": 0.94}]}], "structure_in_r²SCAN": {"shape": "One Na lies between the sites, with 5 S at 2.61 to 2.89 Å and 2 Zn at 2.97 Å. A 4-fold site of Zn is empty, 1.80 Å from the Na. A 4-fold site of Zn is empty, 2.21 Å from the Na. The two empty sites are 3.81 Å apart. Of the host's other atoms, these have drawn together: S–S from 3.81 to 2.11 Å. Of the host's other atoms, these have drawn apart: Zn–S from 2.33 to 3.58 Å.", "largest_force_eV_per_Å": 0.03, "triplet_above_the_closed_shell_at_this_structure_and_k_point_eV": 2.32, "nearest_and_most_shifted_atoms": {"columns": "atom, x, y and z (Å from the defect's middle), Bader charge (e), and initial-state shift (eV; Na 1s, S 2p and Zn 2p) from its own site in the perfect crystal, or for one of the defect's own atoms from its reference", "rows": ["Na1 0.423 0.102 -0.101 +0.85 +0.75", "S2 -1.771 -2.180 2.180 -0.47 +0.54", "S3 -1.934 -0.693 0.692 -0.55 +0.39", "S4 -1.476 2.523 -2.523 -0.92 -1.13", "S5 1.164 -2.684 0.014 -0.96 -1.15", "S6 1.164 -0.014 2.684 -0.96 -1.15", "S7 1.189 -0.113 -2.653 -0.99 -1.22", "S8 1.189 2.653 0.113 -0.99 -1.22", "Zn9 2.552 1.405 1.501 +0.90 -0.65", "Zn10 2.552 -1.501 -1.405 +0.90 -0.65", "S11 3.813 -0.043 0.043 -0.96 -0.52", "Zn12 -0.267 3.891 -3.891 +0.93 -0.56", "Zn13 -2.821 3.908 -1.336 +0.93 -0.53", "Zn14 -2.821 1.335 -3.909 +0.93 -0.53", "Zn15 2.486 -3.992 1.303 +0.94 -0.44", "Zn16 2.486 -1.304 3.991 +0.94 -0.44"]}, "references": {"Na_Zn(-1)": "One Na lies on a 4-fold site of Zn, with 4 S at 2.55 to 2.56 Å."}, "primitive_cell_Å": ["2.6951 -2.6951 0.0000", "-2.6951 0.0000 -2.6951", "2.6951 2.6951 0.0000"], "supercell_matrix": [[-3, 0, 3], [-3, 0, -3], [-3, -6, -3]], "nearest_image_Å": 16.2}, "run_times": ["r²SCAN relaxation in VASP, with core levels and a triplet's single point, 2 runs (215 to 216 atoms): 1,326 to 1,904 s each on 16 vCPUs (AMD EPYC, Intel Xeon).", "r²SCAN relaxation of the perfect cell in VASP, with core levels (216 atoms): 794 s on 16 vCPUs (Intel Xeon).", "r²SCAN single point in VASP, and its Bader charges in critic2, 3 runs (215 to 216 atoms): 1,096 to 1,267 s each on 16 vCPUs (AMD EPYC, Intel Xeon).", "r²SCAN single points without a core hole and with each, in VASP, from a semilocal warm-up, 4 runs (215 to 216 atoms): 1,336 to 3,733 s each on 16 vCPUs (AMD EPYC).", "HSE06 single point without a core hole, in VASP, from a semilocal warm-up, 3 runs (215 to 216 atoms): 3,411 to 4,159 s each on 16 vCPUs (AMD EPYC, Intel Xeon).", "HSE06 single point with a core hole, in VASP, from a semilocal warm-up, 6 runs (215 to 216 atoms): 3,195 to 4,248 s each on 16 vCPUs (AMD EPYC, Intel Xeon).", "PBEsol single points without a core hole and with each, in VASP, from a semilocal warm-up, 4 runs (215 to 216 atoms): 729 to 1,624 s each on 16 vCPUs (AMD EPYC, Intel Xeon).", "PBEsol single point without a core hole, in VASP, from a semilocal warm-up (216 atoms): 475 s on 16 vCPUs (AMD EPYC)."]}